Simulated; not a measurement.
{"series": "Ions by the loss of CO from RhMe(CO)ₙ, in the gas", "what_changes": "the number of CO ligands, n", "about": "These values are gathered from the members' own records, and the series may have further members that aren't given here. A pair of members is compared in the methods that have both. The methods disagree on it if two put it in opposite orders, each by more than any stated margin, and it's otherwise too close to tell if one is within that margin. Signs are counted likewise. A percentage is null where the mean size is within the margin. Agreement between methods doesn't show that they're right.", "quantities": [{"quantity": "the threshold at 0 K of dissociative ionisation, in eV", "methods_and_checks": ["A threshold is the least energy that an electron has to bring for the parts at rest, with no barrier or resonance calculated, and a negative one means that the step gives out energy. Single points in PySCF, in a triple-zeta basis with diffuse functions (quadruple zeta for CCSD(T)), on ωB97X-D3(BJ) structures, with a shared spin–orbit shift and, unless the value is vertical, zero-point energy. A member may never have been made. Each ion has the lowest form that any start reached. Other isomers weren't searched for, and may lie lower. The check that follows covers only the members that are marked as within it. On 16 measured thresholds of dissociative ionisation (of halomethanes, three hydrides and three carbonyls), ωB97M-V is off by a mean of 0.25 eV (2.1%), which passes the limit of 3% that was set beforehand, as do its trends."], "members": [{"member": "e⁻ + RhMe(CO) → RhMe⁺ + CO + 2 e⁻", "note": "ωB97M-V is 0.52 eV from CCSD(T) for this value, so the main value is unsure. CCSD(T) is unsure, since its triples move it by 0.65 eV for this value. Its own record has more doubts.", "ωB97M-V": 9.51, "PBE0-D3(BJ)": 10.03, "r²SCAN-D4": 10.45, "B2GP-PLYP-D3(BJ)": 10.37, "CCSD(T)": 10.03}, {"member": "e⁻ + RhMe(CO)2 → RhMe(CO)⁺ + CO + 2 e⁻", "ωB97M-V": 9.05, "PBE0-D3(BJ)": 9.37, "r²SCAN-D4": 9.64, "B2GP-PLYP-D3(BJ)": 9.58, "CCSD(T)": 9.34}, {"member": "e⁻ + RhMe(CO)3 → RhMe(CO)2⁺ + CO + 2 e⁻", "ωB97M-V": 9.08, "PBE0-D3(BJ)": 9.43, "r²SCAN-D4": 9.68, "B2GP-PLYP-D3(BJ)": 9.62, "CCSD(T)": 9.36}, {"member": "e⁻ + RhMe(CO)4 → RhMe(CO)3⁺ + CO + 2 e⁻", "note": "ωB97M-V lies 0.39 eV outside the other functionals' range for this value, so the main value is unsure. In smaller compounds of transition metals where it did so, CCSD(T) usually lay towards the others.", "ωB97M-V": 8.5, "PBE0-D3(BJ)": 8.89, "r²SCAN-D4": 9.24, "B2GP-PLYP-D3(BJ)": 9.23}], "agreement": {"margin": 0.05, "all methods": {"on_each_member's_sign": {"agree": 4, "disagree": 0}, "on_each_pair's_order": {"agree": 5, "disagree": 0, "too_close_to_tell": 1}}, "PBE0-D3(BJ) against ωB97M-V": {"on_each_member's_sign": {"agree": 4, "disagree": 0}, "on_each_pair's_order": {"agree": 5, "disagree": 0, "too_close_to_tell": 1}, "mean_difference": 0.395, "mean_absolute_difference_as_percent_of_the_mean_size": 4.4, "mean_absolute_difference_in_changes_between_members_as_percent_of_their_mean_size": 20.9}, "r²SCAN-D4 against ωB97M-V": {"on_each_member's_sign": {"agree": 4, "disagree": 0}, "on_each_pair's_order": {"agree": 5, "disagree": 0, "too_close_to_tell": 1}, "mean_difference": 0.717, "mean_absolute_difference_as_percent_of_the_mean_size": 7.9, "mean_absolute_difference_in_changes_between_members_as_percent_of_their_mean_size": 38.9}, "B2GP-PLYP-D3(BJ) against ωB97M-V": {"on_each_member's_sign": {"agree": 4, "disagree": 0}, "on_each_pair's_order": {"agree": 5, "disagree": 0, "too_close_to_tell": 1}, "mean_difference": 0.665, "mean_absolute_difference_as_percent_of_the_mean_size": 7.4, "mean_absolute_difference_in_changes_between_members_as_percent_of_their_mean_size": 38.6}, "CCSD(T) against ωB97M-V": {"on_each_member's_sign": {"agree": 3, "disagree": 0}, "on_each_pair's_order": {"agree": 2, "disagree": 0, "too_close_to_tell": 1}, "mean_difference": 0.363, "mean_absolute_difference_as_percent_of_the_mean_size": 3.9, "mean_absolute_difference_in_changes_between_members_as_percent_of_their_mean_size": 52.2}}}, {"quantity": "the threshold at 0 K of dissociative attachment, with the electron on what remains, in eV", "methods_and_checks": ["A threshold is the least energy that an electron has to bring for the parts at rest, with no barrier or resonance calculated, and a negative one means that the step gives out energy. Single points in PySCF, in a triple-zeta basis with diffuse functions (quadruple zeta for CCSD(T)), on ωB97X-D3(BJ) structures, with a shared spin–orbit shift and, unless the value is vertical, zero-point energy. A member may never have been made. Each ion has the lowest form that any start reached. Other isomers weren't searched for, and may lie lower. Thresholds of attachment aren't checked against measurements."], "members": [{"member": "e⁻ + RhMe(CO) → RhMe⁻ + CO", "note": "In the reference determinant of CCSD(T), RhMe⁻ is a mixture of spins (⟨S²⟩ is 1.18, against 0.75 for a pure doublet), which makes CCSD(T) and B2GP-PLYP-D3(BJ) less sure.", "ωB97M-V": 1.03, "PBE0-D3(BJ)": 1.34, "r²SCAN-D4": 1.53, "B2GP-PLYP-D3(BJ)": 1.69, "CCSD(T)": 1.2}, {"member": "e⁻ + RhMe(CO)2 → RhMe(CO)⁻ + CO", "ωB97M-V": -0.01, "PBE0-D3(BJ)": 0.29, "r²SCAN-D4": 0.46, "B2GP-PLYP-D3(BJ)": 0.11, "CCSD(T)": -0.01}, {"member": "e⁻ + RhMe(CO)3 → RhMe(CO)2⁻ + CO", "ωB97M-V": 0.18, "PBE0-D3(BJ)": 0.2, "r²SCAN-D4": 0.11, "B2GP-PLYP-D3(BJ)": 0.05, "CCSD(T)": 0.06}, {"member": "e⁻ + RhMe(CO)4 → RhMe(CO)3⁻ + CO", "ωB97M-V": -0.39, "PBE0-D3(BJ)": -0.45, "r²SCAN-D4": -0.45, "B2GP-PLYP-D3(BJ)": -0.26}], "agreement": {"margin": 0.05, "all methods": {"on_each_member's_sign": {"agree": 2, "disagree": 0, "too_close_to_tell": 2}, "on_each_pair's_order": {"agree": 5, "disagree": 1}}, "PBE0-D3(BJ) against ωB97M-V": {"on_each_member's_sign": {"agree": 3, "disagree": 0, "too_close_to_tell": 1}, "on_each_pair's_order": {"agree": 5, "disagree": 1}, "mean_difference": 0.143, "mean_absolute_difference_as_percent_of_the_mean_size": 42.9, "mean_absolute_difference_in_changes_between_members_as_percent_of_their_mean_size": 31.2}, "r²SCAN-D4 against ωB97M-V": {"on_each_member's_sign": {"agree": 3, "disagree": 0, "too_close_to_tell": 1}, "on_each_pair's_order": {"agree": 5, "disagree": 1}, "mean_difference": 0.21, "mean_absolute_difference_as_percent_of_the_mean_size": 68.3, "mean_absolute_difference_in_changes_between_members_as_percent_of_their_mean_size": 50.3}, "B2GP-PLYP-D3(BJ) against ωB97M-V": {"on_each_member's_sign": {"agree": 2, "disagree": 0, "too_close_to_tell": 2}, "on_each_pair's_order": {"agree": 5, "disagree": 1}, "mean_difference": 0.195, "mean_absolute_difference_as_percent_of_the_mean_size": 64.6, "mean_absolute_difference_in_changes_between_members_as_percent_of_their_mean_size": 53.5}, "CCSD(T) against ωB97M-V": {"on_each_member's_sign": {"agree": 2, "disagree": 0, "too_close_to_tell": 1}, "on_each_pair's_order": {"agree": 3, "disagree": 0}, "mean_difference": 0.0167, "mean_absolute_difference_as_percent_of_the_mean_size": 23.8, "mean_absolute_difference_in_changes_between_members_as_percent_of_their_mean_size": 27.9}}}]}